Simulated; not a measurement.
{"material": "amorphous Si₁O₁.₇₁N₀.₁₉ on GaSb", "family": "amorphous insulators on silicon, germanium and other cubic channels", "design": {"channel": "GaSb", "host": "Si", "guest": null, "share": 0.4, "nitrogen": 0.1}, "what": "one periodic stack of amorphous Si₁O₁.₇₁N₀.₁₉ and GaSb(001), with two interfaces", "formula": "Ga48N12O116Sb40Si61", "method": "A stack is periodic, with two abrupt interfaces on GaSb(001), and has no native oxide, interlayer, hydrogen or fixed charge. Both of the channel's faces end in Ga. The insulator has just enough extra anions to take the electrons of the faces' cut bonds. The insulator was melted and quenched between the faces by the learned potential PET-MAD, with every mass set to 25 u, under restraints that keep the channel whole, its back bonds free of anions, the anions apart and the film unpolarised. Then r²SCAN relaxed it for up to about eight steps at one k-point, with the channel's inner planes held, and lined up the two sides by the potentials at their atoms. The insulator's edges are medians over 6 cells of the glass alone, which PET-MAD quenched and r²SCAN relaxed. They are from PBE0 with 1/ε∞ of exact exchange, in one snapshot of PET-MAD's zero-point and 300 K vibrations. The channel's edges are HSE06's at r²SCAN's lattice, with the valence edge raised as spin–orbit coupling raises r²SCAN's. The code is our DFT code, but for the channel's lattice and spin–orbit shift and the glass's ε∞, which are VASP's.", "check_against_measurements": {"summary": "This method failed its check, against internal photoemission from one group on 12 channels and photoemission from seven groups on silicon. Between channels, a change in the insulator's conduction edge over the channel's valence edge was 0.68 eV off (root mean square), where 0.5 was allowed and predicting no change gives 0.70. A change of insulator was 0.69 eV off for electrons, against 0.64, and 0.87 for holes, against 0.92. Without silica, both were about twice as far off as predicting no change. Against internal photoemission, the conduction edges of insulators other than silica lay 0.5 eV too low on silicon, on average, and 0.5 eV too high on germanium. Barriers for holes were 0.7 eV too high on average, and Al₂O₃'s and HfO₂'s on silicon 0.9 to 2.3 eV too high. Nine of the alloy channels weren't compared, SiGe among them. The channel's gap, which the barrier for electrons subtracts, is unchecked, as are the density, the permittivity and the bonds.", "properties": {}}, "caveats": ["The potential feels no long-range field, and it sets where the ions near the interface end up, and so the interface's dipole. Melting eight pairs again in r²SCAN moved their mean barriers by up to 0.7 eV, and the standard errors leave that out.", "A stack has a gap if r²SCAN gives it over 0.3 eV at its one k-point. The others are averaged in, and the mean is unsound if they are the majority.", "By our own rule, a cell is partly crystallised if its cations' strongest Bragg peak is over half a perfect crystal's. Glassy ones have 0.15 to 0.4 of it, and some lie between.", "The hybrid's gaps of these glasses can miss those of real films by about 2 eV either way. Silica's is 9.9 eV against a measured 8.9 (Afanas'ev and Stesmans, 2000)."], "this_stack": {"electron_barrier_ev": 4.368, "hole_barrier_ev": 3.662, "r2scan_gap_at_one_k_point_ev": 0.518}, "mean_of_all_stacks": {"electron_barrier_ev": 3.683, "hole_barrier_ev": 4.347, "percent_with_a_gap": 80.0}, "partly_crystallised": false, "strongest_bragg_peak_of_the_cations": 0.156, "mean_atom_of_the_channel_faces": {"bonds_to_insulator_anions": 1.75, "bonds_to_insulator_cations": 0.125, "bonds_along_the_face": 0.0, "share_with_under_four_bonds": 0.312}, "largest_force_left_ev_angstrom": 0.06, "quench_ps": 13.8, "structure_from_learned_potential": {"lattice_angstrom": [[12.272, 0.0, 0.0], [0.0, 12.272, 0.0], [0.0, 0.0, 34.7]], "sites_fractional": [["Ga", 0.026, 0.0423, 0.4433], ["Ga", 0.2978, 0.2924, 0.4359], ["Ga", 0.9995, 0.474, 0.436], ["Ga", 0.268, 0.7888, 0.4318], ["Ga", 0.5078, 0.0163, 0.4792], ["Ga", 0.7902, 0.2522, 0.4434], ["Ga", 0.4906, 0.4843, 0.4406], ["Ga", 0.769, 0.7636, 0.4356], ["Sb", 0.1437, 0.3812, 0.3911], ["Sb", 0.398, 0.1154, 0.4084], ["Sb", 0.1112, 0.8862, 0.3969], ["Sb", 0.3854, 0.6348, 0.3977], ["Sb", 0.6367, 0.3674, 0.4018], ["Sb", 0.8869, 0.1268, 0.3937], ["Sb", 0.6225, 0.8933, 0.4049], ["Sb", 0.8784, 0.6161, 0.3972], ["Ga", 0.0093, 0.2575, 0.3515], ["Ga", 0.259, 0.0073, 0.357], ["Ga", 0.9967, 0.7478, 0.353], ["Ga", 0.2599, 0.5152, 0.3515], ["Ga", 0.5055, 0.245, 0.3576], ["Ga", 0.7486, 0.9954, 0.3544], ["Ga", 0.5135, 0.7633, 0.3551], ["Ga", 0.7475, 0.496, 0.3541], ["Sb", 0.125, 0.125, 0.3095], ["Sb", 0.375, 0.375, 0.3095], ["Sb", 0.125, 0.625, 0.3095], ["Sb", 0.375, 0.875, 0.3095], ["Sb", 0.625, 0.125, 0.3095], ["Sb", 0.875, 0.375, 0.3095], ["Sb", 0.625, 0.625, 0.3095], ["Sb", 0.875, 0.875, 0.3095], ["Ga", 0.0, 0.0, 0.2652], ["Ga", 0.25, 0.25, 0.2652], ["Ga", 0.0, 0.5, 0.2652], ["Ga", 0.25, 0.75, 0.2652], ["Ga", 0.5, 0.0, 0.2652], ["Ga", 0.75, 0.25, 0.2652], ["Ga", 0.5, 0.5, 0.2652], ["Ga", 0.75, 0.75, 0.2652], ["Sb", 0.125, 0.375, 0.221], ["Sb", 0.375, 0.125, 0.221], ["Sb", 0.125, 0.875, 0.221], ["Sb", 0.375, 0.625, 0.221], ["Sb", 0.625, 0.375, 0.221], ["Sb", 0.875, 0.125, 0.221], ["Sb", 0.625, 0.875, 0.221], ["Sb", 0.875, 0.625, 0.221], ["Ga", 0.0, 0.25, 0.1768], ["Ga", 0.25, 0.0, 0.1768], ["Ga", 0.0, 0.75, 0.1768], ["Ga", 0.25, 0.5, 0.1768], ["Ga", 0.5, 0.25, 0.1768], ["Ga", 0.75, 0.0, 0.1768], ["Ga", 0.5, 0.75, 0.1768], ["Ga", 0.75, 0.5, 0.1768], ["Sb", 0.125, 0.125, 0.1326], ["Sb", 0.375, 0.375, 0.1326], ["Sb", 0.125, 0.625, 0.1326], ["Sb", 0.375, 0.875, 0.1326], ["Sb", 0.625, 0.125, 0.1326], ["Sb", 0.875, 0.375, 0.1326], ["Sb", 0.625, 0.625, 0.1326], ["Sb", 0.875, 0.875, 0.1326], ["Ga", 0.9988, 0.9993, 0.0902], ["Ga", 0.248, 0.2551, 0.0887], ["Ga", 0.9928, 0.5028, 0.0868], ["Ga", 0.2434, 0.7582, 0.0883], ["Ga", 0.5068, 0.9943, 0.0891], ["Ga", 0.7605, 0.2422, 0.0908], ["Ga", 0.4954, 0.506, 0.0889], ["Ga", 0.7465, 0.7524, 0.0878], ["Sb", 0.1251, 0.3801, 0.0423], ["Sb", 0.3745, 0.1215, 0.0481], ["Sb", 0.119, 0.8822, 0.0427], ["Sb", 0.3475, 0.6238, 0.0428], ["Sb", 0.6382, 0.3792, 0.0536], ["Sb", 0.898, 0.1331, 0.0449], ["Sb", 0.6092, 0.8585, 0.0432], ["Sb", 0.869, 0.6301, 0.0415], ["Ga", 0.0698, 0.2124, 0.9981], ["Ga", 0.2597, 0.9976, 0.0006], ["Ga", 0.0005, 0.7527, 0.9968], ["Ga", 0.1877, 0.5437, 0.993], ["Ga", 0.4743, 0.2917, 0.0217], ["Ga", 0.7498, 0.0026, 0.0206], ["Ga", 0.4045, 0.7517, 0.9877], ["Ga", 0.753, 0.481, 0.0021], ["Si", 0.8488, 0.9617, 0.8154], ["O", 0.9968, 0.2537, 0.9561], ["O", 0.2693, 0.4948, 0.953], ["O", 0.4184, 0.4481, 0.6533], ["O", 0.9803, 0.6882, 0.606], ["Si", 0.699, 0.6293, 0.7114], ["Si", 0.728, 0.0576, 0.7499], ["O", 0.8418, 0.3943, 0.5252], ["N", 0.7228, 0.4665, 0.7923], ["O", 0.9715, 0.2279, 0.6985], ["Si", 0.2944, 0.9205, 0.5139], ["O", 0.8143, 0.3065, 0.6566], ["O", 0.1815, 0.9683, 0.6985], ["N", 0.9991, 0.6335, 0.8149], ["O", 0.7741, 0.9592, 0.5123], ["Si", 0.7014, 0.5955, 0.7958], ["O", 0.7762, 0.1215, 0.5595], ["O", 0.9198, 0.8322, 0.9613], ["Si", 0.5013, 0.354, 0.5442], ["O", 0.0368, 0.0694, 0.5698], ["O", 0.3418, 0.9156, 0.8935], ["Si", 0.403, 0.8814, 0.9333], ["O", 0.5529, 0.1628, 0.6928], ["Si", 0.2639, 0.1958, 0.9375], ["O", 0.5121, 0.7982, 0.7588], ["O", 0.1756, 0.0638, 0.8724], ["O", 0.0045, 0.2115, 0.8729], ["O", 0.8311, 0.0285, 0.7756], ["Si", 0.522, 0.4491, 0.6256], ["O", 0.1694, 0.2396, 0.8285], ["O", 0.0641, 0.0037, 0.7578], ["O", 0.8547, 0.3439, 0.7458], ["O", 0.3793, 0.5523, 0.7146], ["Si", 0.1536, 0.9291, 0.6554], ["Si", 0.3725, 0.4166, 0.9589], ["O", 0.7635, 0.7432, 0.715], ["O", 0.2482, 0.3498, 0.7732], ["O", 0.6147, 0.6221, 0.749], ["N", 0.9604, 0.7817, 0.7491], ["O", 0.709, 0.8019, 0.9508], ["Si", 0.4827, 0.0584, 0.6774], ["O", 0.7891, 0.2395, 0.8607], ["O", 0.2542, 0.9573, 0.6276], ["N", 0.2837, 0.9807, 0.7683], ["Si", 0.5118, 0.7033, 0.8943], ["Si", 0.888, 0.1561, 0.8715], ["O", 0.8338, 0.7766, 0.5535], ["Si", 0.5952, 0.4852, 0.9221], ["O", 0.0263, 0.4388, 0.7126], ["Si", 0.734, 0.0867, 0.5162], ["O", 0.3576, 0.8244, 0.5362], ["Si", 0.3056, 0.2538, 0.748], ["O", 0.8883, 0.6477, 0.9298], ["Si", 0.0643, 0.9991, 0.5313], ["Si", 0.5815, 0.9102, 0.6096], ["O", 0.755, 0.1358, 0.7125], ["O", 0.1794, 0.2581, 0.4654], ["Si", 0.3462, 0.15, 0.5426], ["O", 0.1034, 0.5932, 0.6646], ["O", 0.8473, 0.7851, 0.4784], ["O", 0.5669, 0.5793, 0.4718], ["Si", 0.9071, 0.9646, 0.6485], ["O", 0.8917, 0.0535, 0.8443], ["O", 0.1136, 0.4458, 0.8266], ["Si", 0.3363, 0.6772, 0.8277], ["O", 0.4189, 0.6711, 0.8636], ["O", 0.6286, 0.3307, 0.5318], ["O", 0.0408, 0.0027, 0.6419], ["Si", 0.2966, 0.0874, 0.6239], ["O", 0.4255, 0.2511, 0.5317], ["Si", 0.8633, 0.75, 0.5979], ["Si", 0.1298, 0.5118, 0.7005], ["O", 0.5188, 0.9464, 0.9427], ["O", 0.862, 0.1058, 0.9147], ["O", 0.4735, 0.4763, 0.5283], ["O", 0.8346, 0.3532, 0.9197], ["O", 0.2927, 0.7589, 0.7403], ["O", 0.5934, 0.6551, 0.8152], ["O", 0.5227, 0.9867, 0.6409], ["O", 0.6284, 0.6302, 0.6732], ["Si", 0.8868, 0.7886, 0.7091], ["O", 0.7674, 0.5194, 0.7169], ["Si", 0.637, 0.6658, 0.6285], ["O", 0.9985, 0.4652, 0.945], ["Si", 0.5175, 0.6772, 0.777], ["N", 0.8449, 0.0859, 0.6408], ["O", 0.6363, 0.1462, 0.7655], ["O", 0.8131, 0.8092, 0.8885], ["O", 0.9081, 0.346, 0.4556], ["O", 0.342, 0.2869, 0.9555], ["O", 0.3713, 0.0993, 0.5845], ["Si", 0.0294, 0.8824, 0.7739], ["Si", 0.0739, 0.1331, 0.6092], ["Si", 0.3053, 0.0352, 0.8781], ["O", 0.3864, 0.1779, 0.7739], ["O", 0.1938, 0.1316, 0.9728], ["O", 0.1418, 0.8264, 0.787], ["Si", 0.037, 0.6967, 0.6488], ["O", 0.5317, 0.6922, 0.5361], ["O", 0.47, 0.971, 0.7124], ["O", 0.6885, 0.9757, 0.9031], ["Si", 0.9227, 0.7251, 0.7955], ["O", 0.7627, 0.6754, 0.6139], ["O", 0.2202, 0.6255, 0.8372], ["Si", 0.6455, 0.9195, 0.9475], ["Si", 0.9765, 0.3269, 0.7311], ["O", 0.7288, 0.918, 0.8303], ["O", 0.2813, 0.8888, 0.4694], ["N", 0.391, 0.6203, 0.7854], ["O", 0.7926, 0.1672, 0.486], ["N", 0.7101, 0.0247, 0.97], ["Si", 0.9219, 0.3606, 0.9541], ["O", 0.9323, 0.7082, 0.6762], ["O", 0.376, 0.3228, 0.7163], ["O", 0.5886, 0.7877, 0.6264], ["Si", 0.7469, 0.0954, 0.6044], ["Si", 0.3819, 0.0561, 0.7922], ["Si", 0.1326, 0.1907, 0.869], ["Si", 0.8556, 0.8569, 0.5171], ["O", 0.0687, 0.5843, 0.8876], ["O", 0.7485, 0.3935, 0.5906], ["O", 0.4153, 0.4172, 0.0034], ["Si", 0.7328, 0.3029, 0.8969], ["O", 0.6944, 0.9748, 0.6034], ["O", 0.3869, 0.3919, 0.4568], ["O", 0.8918, 0.914, 0.6915], ["O", 0.368, 0.0404, 0.5127], ["Si", 0.1389, 0.3416, 0.7999], ["O", 0.6644, 0.9436, 0.742], ["O", 0.4946, 0.9898, 0.7875], ["O", 0.3304, 0.8068, 0.8156], ["O", 0.4931, 0.3679, 0.5904], ["Si", 0.9506, 0.3784, 0.5003], ["Si", 0.9038, 0.2101, 0.6581], ["O", 0.6517, 0.3382, 0.7289], ["O", 0.6717, 0.1995, 0.6166], ["Si", 0.2673, 0.8432, 0.7764], ["N", 0.4466, 0.7486, 0.9347], ["O", 0.2123, 0.1649, 0.7333], ["Si", 0.7395, 0.09, 0.9287], ["N", 0.3289, 0.8858, 0.9746], ["O", 0.6038, 0.0901, 0.5085], ["O", 0.5212, 0.871, 0.4911], ["Si", 0.0945, 0.5759, 0.8395], ["Si", 0.704, 0.8678, 0.8716], ["O", 0.6442, 0.3966, 0.8913], ["O", 0.1153, 0.8041, 0.6521], ["O", 0.8789, 0.8688, 0.6186], ["O", 0.0308, 0.2887, 0.5198], ["O", 0.1838, 0.9438, 0.5371], ["O", 0.3699, 0.1092, 0.6625], ["Si", 0.8356, 0.7708, 0.9328], ["O", 0.9864, 0.2245, 0.6218], ["O", 0.221, 0.1865, 0.5354], ["O", 0.2231, 0.4315, 0.6842], ["Si", 0.7471, 0.4184, 0.7485], ["N", 0.9415, 0.8638, 0.8127], ["O", 0.0444, 0.3013, 0.7704], ["O", 0.3417, 0.1086, 0.9158], ["Si", 0.6427, 0.2095, 0.7232], ["O", 0.6654, 0.4955, 0.9607], ["O", 0.0821, 0.6437, 0.9659], ["N", 0.1933, 0.1698, 0.622], ["O", 0.593, 0.6026, 0.9014], ["O", 0.7922, 0.6912, 0.7954], ["Si", 0.5624, 0.5729, 0.5181], ["O", 0.6746, 0.2025, 0.922], ["O", 0.5309, 0.8947, 0.5673], ["O", 0.1865, 0.2525, 0.906], ["Si", 0.7265, 0.4136, 0.5454], ["Si", 0.184, 0.036, 0.7387], ["O", 0.0147, 0.4889, 0.4884], ["O", 0.1827, 0.5764, 0.7381], ["Si", 0.4905, 0.8172, 0.5323], ["Si", 0.5356, 0.925, 0.7496], ["O", 0.9793, 0.9021, 0.5232], ["O", 0.4702, 0.4467, 0.93], ["N", 0.0675, 0.0835, 0.4922], ["Si", 0.3061, 0.6252, 0.7443], ["O", 0.5916, 0.8037, 0.8777], ["O", 0.6801, 0.5353, 0.5363], ["Si", 0.3519, 0.4362, 0.6926], ["O", 0.5615, 0.5692, 0.6096], ["O", 0.8594, 0.3787, 0.9945], ["Si", 0.1263, 0.2087, 0.5029], ["Si", 0.0095, 0.587, 0.9284], ["O", 0.6201, 0.3911, 0.6493], ["Si", 0.7127, 0.322, 0.6276], ["O", 0.3653, 0.0656, 0.8387]]}, "structure_after_r2scan": {"lattice_angstrom": [[12.272, 0.0, 0.0], [0.0, 12.272, 0.0], [0.0, 0.0, 34.7]], "sites_fractional": [["Ga", 0.0226, 0.038, 0.4414], ["Ga", 0.2892, 0.2928, 0.4347], ["Ga", 0.9953, 0.4728, 0.4346], ["Ga", 0.2647, 0.7839, 0.4313], ["Ga", 0.5001, 0.0144, 0.4752], ["Ga", 0.787, 0.2502, 0.442], ["Ga", 0.4866, 0.4822, 0.4394], ["Ga", 0.7638, 0.7611, 0.4337], ["Sb", 0.1413, 0.3841, 0.3899], ["Sb", 0.3899, 0.1154, 0.4091], ["Sb", 0.1079, 0.8802, 0.3965], ["Sb", 0.3855, 0.6349, 0.3971], ["Sb", 0.6329, 0.3644, 0.4018], ["Sb", 0.8853, 0.1264, 0.3926], ["Sb", 0.6211, 0.8935, 0.4038], ["Sb", 0.8723, 0.6126, 0.3964], ["Ga", 0.0089, 0.2574, 0.3511], ["Ga", 0.2561, 0.0048, 0.3572], ["Ga", 0.9927, 0.7438, 0.3526], ["Ga", 0.2604, 0.5166, 0.3508], ["Ga", 0.5023, 0.2412, 0.3579], ["Ga", 0.7489, 0.9946, 0.3537], ["Ga", 0.5134, 0.7635, 0.3544], ["Ga", 0.743, 0.4914, 0.3535], ["Sb", 0.125, 0.125, 0.3095], ["Sb", 0.375, 0.375, 0.3095], ["Sb", 0.125, 0.625, 0.3095], ["Sb", 0.375, 0.875, 0.3095], ["Sb", 0.625, 0.125, 0.3095], ["Sb", 0.875, 0.375, 0.3095], ["Sb", 0.625, 0.625, 0.3095], ["Sb", 0.875, 0.875, 0.3095], ["Ga", 0.0, 0.0, 0.2652], ["Ga", 0.25, 0.25, 0.2652], ["Ga", 0.0, 0.5, 0.2652], ["Ga", 0.25, 0.75, 0.2652], ["Ga", 0.5, 0.0, 0.2652], ["Ga", 0.75, 0.25, 0.2652], ["Ga", 0.5, 0.5, 0.2652], ["Ga", 0.75, 0.75, 0.2652], ["Sb", 0.125, 0.375, 0.221], ["Sb", 0.375, 0.125, 0.221], ["Sb", 0.125, 0.875, 0.221], ["Sb", 0.375, 0.625, 0.221], ["Sb", 0.625, 0.375, 0.221], ["Sb", 0.875, 0.125, 0.221], ["Sb", 0.625, 0.875, 0.221], ["Sb", 0.875, 0.625, 0.221], ["Ga", 0.0, 0.25, 0.1768], ["Ga", 0.25, 0.0, 0.1768], ["Ga", 0.0, 0.75, 0.1768], ["Ga", 0.25, 0.5, 0.1768], ["Ga", 0.5, 0.25, 0.1768], ["Ga", 0.75, 0.0, 0.1768], ["Ga", 0.5, 0.75, 0.1768], ["Ga", 0.75, 0.5, 0.1768], ["Sb", 0.125, 0.125, 0.1326], ["Sb", 0.375, 0.375, 0.1326], ["Sb", 0.125, 0.625, 0.1326], ["Sb", 0.375, 0.875, 0.1326], ["Sb", 0.625, 0.125, 0.1326], ["Sb", 0.875, 0.375, 0.1326], ["Sb", 0.625, 0.625, 0.1326], ["Sb", 0.875, 0.875, 0.1326], ["Ga", 0.9987, 0.998, 0.0899], ["Ga", 0.249, 0.2535, 0.0876], ["Ga", 0.9923, 0.5006, 0.0861], ["Ga", 0.2419, 0.759, 0.0876], ["Ga", 0.5052, 0.9944, 0.089], ["Ga", 0.7591, 0.2446, 0.0904], ["Ga", 0.4939, 0.5064, 0.0883], ["Ga", 0.7466, 0.7519, 0.088], ["Sb", 0.1184, 0.3718, 0.0406], ["Sb", 0.3688, 0.1128, 0.0457], ["Sb", 0.1117, 0.8761, 0.0413], ["Sb", 0.3402, 0.6199, 0.042], ["Sb", 0.6341, 0.3779, 0.0518], ["Sb", 0.8911, 0.1269, 0.0443], ["Sb", 0.6024, 0.8512, 0.0439], ["Sb", 0.8632, 0.6245, 0.0409], ["Ga", 0.0566, 0.2031, 0.9974], ["Ga", 0.2475, 0.9894, 0.9979], ["Ga", 0.9926, 0.7438, 0.9951], ["Ga", 0.1773, 0.5338, 0.9922], ["Ga", 0.4694, 0.2844, 0.0224], ["Ga", 0.7415, 0.9957, 0.021], ["Ga", 0.3744, 0.7361, 0.982], ["Ga", 0.7472, 0.4782, 0.9994], ["Si", 0.8337, 0.953, 0.8152], ["O", 0.9877, 0.2452, 0.9549], ["O", 0.2671, 0.4949, 0.9532], ["O", 0.4086, 0.443, 0.6507], ["O", 0.969, 0.6855, 0.6023], ["Si", 0.6855, 0.6249, 0.7082], ["Si", 0.7132, 0.0551, 0.7502], ["O", 0.8326, 0.3931, 0.5212], ["N", 0.7072, 0.4603, 0.7887], ["O", 0.9609, 0.2221, 0.696], ["Si", 0.2875, 0.9197, 0.5118], ["O", 0.8039, 0.3023, 0.6543], ["O", 0.1677, 0.964, 0.6962], ["N", 0.9833, 0.6261, 0.812], ["O", 0.7674, 0.956, 0.5083], ["Si", 0.6874, 0.589, 0.7922], ["O", 0.7657, 0.1156, 0.557], ["O", 0.9113, 0.8217, 0.9595], ["Si", 0.4939, 0.3518, 0.5414], ["O", 0.0272, 0.0669, 0.5672], ["O", 0.3406, 0.9143, 0.8904], ["Si", 0.3932, 0.8739, 0.931], ["O", 0.5432, 0.1571, 0.6891], ["Si", 0.2491, 0.1894, 0.9362], ["O", 0.499, 0.793, 0.7559], ["O", 0.1666, 0.0565, 0.8705], ["O", 0.9917, 0.199, 0.8714], ["O", 0.8127, 0.0316, 0.7783], ["Si", 0.5118, 0.446, 0.6229], ["O", 0.1534, 0.2329, 0.8263], ["O", 0.0481, 0.9981, 0.7547], ["O", 0.8424, 0.3401, 0.7419], ["O", 0.3654, 0.5496, 0.711], ["Si", 0.1412, 0.9257, 0.653], ["Si", 0.3631, 0.4077, 0.9596], ["O", 0.7496, 0.7389, 0.7115], ["O", 0.2341, 0.3444, 0.7714], ["O", 0.5997, 0.6169, 0.7452], ["N", 0.9477, 0.7745, 0.7456], ["O", 0.6999, 0.7888, 0.9509], ["Si", 0.4706, 0.0533, 0.6749], ["O", 0.7769, 0.225, 0.8605], ["O", 0.2416, 0.9538, 0.625], ["N", 0.2689, 0.9768, 0.7661], ["Si", 0.4955, 0.6916, 0.8915], ["Si", 0.876, 0.1424, 0.8719], ["O", 0.8252, 0.7746, 0.5499], ["Si", 0.5847, 0.4737, 0.9207], ["O", 0.0152, 0.4323, 0.709], ["Si", 0.7272, 0.0831, 0.5133], ["O", 0.3501, 0.8211, 0.5329], ["Si", 0.2909, 0.2495, 0.7455], ["O", 0.8778, 0.6354, 0.9293], ["Si", 0.058, 0.9976, 0.529], ["Si", 0.569, 0.9075, 0.6068], ["O", 0.743, 0.129, 0.7121], ["O", 0.169, 0.2619, 0.4637], ["Si", 0.3389, 0.148, 0.5408], ["O", 0.0889, 0.5894, 0.6614], ["O", 0.8473, 0.7844, 0.4747], ["O", 0.5643, 0.5775, 0.4697], ["Si", 0.8947, 0.961, 0.6459], ["O", 0.8799, 0.0353, 0.847], ["O", 0.0992, 0.4399, 0.8247], ["Si", 0.3216, 0.6712, 0.8242], ["O", 0.405, 0.6626, 0.8596], ["O", 0.6213, 0.3289, 0.5291], ["O", 0.0287, 0.0001, 0.6392], ["Si", 0.2849, 0.0841, 0.6219], ["O", 0.419, 0.2481, 0.5289], ["Si", 0.8522, 0.7478, 0.5946], ["Si", 0.1172, 0.5072, 0.6969], ["O", 0.5095, 0.9319, 0.944], ["O", 0.8506, 0.0958, 0.9156], ["O", 0.4672, 0.4743, 0.5251], ["O", 0.8216, 0.3393, 0.9198], ["O", 0.2783, 0.7554, 0.7372], ["O", 0.5803, 0.6489, 0.8119], ["O", 0.507, 0.9816, 0.6378], ["O", 0.616, 0.6271, 0.6697], ["Si", 0.8734, 0.7832, 0.7058], ["O", 0.7537, 0.5149, 0.7134], ["Si", 0.6248, 0.6629, 0.6251], ["O", 0.9927, 0.4528, 0.9391], ["Si", 0.5041, 0.6719, 0.7739], ["N", 0.8324, 0.0823, 0.6386], ["O", 0.618, 0.1431, 0.7631], ["O", 0.8001, 0.7958, 0.8879], ["O", 0.9058, 0.344, 0.4532], ["O", 0.3207, 0.2822, 0.956], ["O", 0.3617, 0.0978, 0.5828], ["Si", 0.0144, 0.8761, 0.7707], ["Si", 0.0625, 0.1284, 0.6072], ["Si", 0.2975, 0.0327, 0.8761], ["O", 0.3731, 0.1728, 0.7704], ["O", 0.1805, 0.1226, 0.9711], ["O", 0.1272, 0.8215, 0.7839], ["Si", 0.0236, 0.6932, 0.6455], ["O", 0.5254, 0.6911, 0.5331], ["O", 0.4611, 0.9658, 0.71], ["O", 0.6777, 0.9624, 0.9035], ["Si", 0.9083, 0.7176, 0.7922], ["O", 0.7503, 0.6742, 0.6101], ["O", 0.2053, 0.6198, 0.833], ["Si", 0.6364, 0.9062, 0.9486], ["Si", 0.9645, 0.322, 0.7283], ["O", 0.7147, 0.9064, 0.8301], ["O", 0.2754, 0.8903, 0.4668], ["N", 0.3772, 0.6157, 0.7819], ["O", 0.7897, 0.1641, 0.4841], ["N", 0.7007, 0.0129, 0.9702], ["Si", 0.9145, 0.3529, 0.952], ["O", 0.917, 0.7048, 0.6719], ["O", 0.3603, 0.3198, 0.7138], ["O", 0.5751, 0.784, 0.6225], ["Si", 0.7354, 0.0924, 0.602], ["Si", 0.3679, 0.0523, 0.7897], ["Si", 0.1202, 0.1824, 0.867], ["Si", 0.8503, 0.8551, 0.514], ["O", 0.0576, 0.5837, 0.8849], ["O", 0.7434, 0.3891, 0.5879], ["O", 0.4055, 0.407, 0.0041], ["Si", 0.7206, 0.2893, 0.8965], ["O", 0.682, 0.9723, 0.6019], ["O", 0.3813, 0.3909, 0.4547], ["O", 0.8793, 0.9088, 0.6884], ["O", 0.3606, 0.0388, 0.5109], ["Si", 0.1246, 0.3358, 0.798], ["O", 0.6533, 0.9391, 0.7422], ["O", 0.4795, 0.9839, 0.7855], ["O", 0.3159, 0.8012, 0.8127], ["O", 0.4836, 0.3651, 0.5875], ["Si", 0.9448, 0.3768, 0.4984], ["Si", 0.8931, 0.2058, 0.6558], ["O", 0.6402, 0.3325, 0.7249], ["O", 0.661, 0.1978, 0.6133], ["Si", 0.2527, 0.8388, 0.7737], ["N", 0.4289, 0.7386, 0.9313], ["O", 0.1971, 0.1608, 0.7309], ["Si", 0.7276, 0.0776, 0.9287], ["N", 0.3112, 0.877, 0.9705], ["O", 0.5979, 0.0877, 0.5039], ["O", 0.5133, 0.8692, 0.4879], ["Si", 0.0798, 0.5707, 0.8366], ["Si", 0.6913, 0.8558, 0.8714], ["O", 0.634, 0.3845, 0.8902], ["O", 0.1014, 0.801, 0.6492], ["O", 0.8684, 0.8671, 0.6149], ["O", 0.0226, 0.2863, 0.5183], ["O", 0.1768, 0.9411, 0.535], ["O", 0.3569, 0.1041, 0.6609], ["Si", 0.8253, 0.7585, 0.9322], ["O", 0.9743, 0.2199, 0.6191], ["O", 0.2146, 0.1856, 0.533], ["O", 0.2112, 0.4294, 0.6797], ["Si", 0.7341, 0.4133, 0.7451], ["N", 0.9252, 0.8563, 0.8087], ["O", 0.0309, 0.2969, 0.7679], ["O", 0.3305, 0.1055, 0.9144], ["Si", 0.63, 0.2036, 0.7206], ["O", 0.6594, 0.4911, 0.9579], ["O", 0.0719, 0.632, 0.9644], ["N", 0.1816, 0.1658, 0.6195], ["O", 0.5731, 0.5883, 0.8986], ["O", 0.7779, 0.6844, 0.7913], ["Si", 0.5567, 0.5712, 0.5161], ["O", 0.6612, 0.1892, 0.9213], ["O", 0.5222, 0.8949, 0.5637], ["O", 0.1733, 0.245, 0.9039], ["Si", 0.7194, 0.4112, 0.5431], ["Si", 0.1689, 0.0317, 0.7366], ["O", 0.0097, 0.4871, 0.4869], ["O", 0.1695, 0.572, 0.7344], ["Si", 0.4829, 0.8156, 0.5292], ["Si", 0.5236, 0.9201, 0.7479], ["O", 0.9732, 0.9009, 0.5201], ["O", 0.4638, 0.4285, 0.9311], ["N", 0.0639, 0.0821, 0.4899], ["Si", 0.2924, 0.6219, 0.7409], ["O", 0.5787, 0.7917, 0.877], ["O", 0.6735, 0.5334, 0.5346], ["Si", 0.3393, 0.4326, 0.6895], ["O", 0.5499, 0.5659, 0.6061], ["O", 0.858, 0.3803, 0.9928], ["Si", 0.1191, 0.2081, 0.5011], ["Si", 0.0004, 0.5779, 0.926], ["O", 0.6117, 0.39, 0.6459], ["Si", 0.7039, 0.3192, 0.6249], ["O", 0.3537, 0.0667, 0.8363]]}, "definitions": "The barrier for holes is the channel's valence edge less the insulator's, and that for electrons is the insulator's conduction edge less the channel's. By our own rule, the glass's valence edge passes over one filled level for every 20 anions, which in oxides usually puts it 0.2 to 0.7 eV under the highest, and with nitrogen can put it further. Its conduction edge passes over up to as many empty levels that are spread over fewer than ten atoms.", "run_times": ["r²SCAN and HSE06 on the channel's crystal in our DFT code (8 atoms): 64 s on 16 vCPUs (AMD EPYC).", "melt, quench and vibrations of the glass with PET-MAD, 6 runs (119 atoms): 1,652 to 2,579 s each on 4 vCPUs (AMD EPYC).", "r²SCAN relaxation of the glass in our DFT code, 6 runs (119 atoms): 101 to 241 s each on 16 vCPUs (AMD EPYC, Intel Xeon).", "levels of the glass in our DFT code, once with HSE06 and twice with dielectric-dependent PBE0, 6 runs (119 atoms): 208 to 285 s each on 16 vCPUs (AMD EPYC).", "melt and quench of the insulator on the channel with PET-MAD, 10 runs (277 atoms): 861 to 5,136 s each on 16 vCPUs (AMD EPYC, Intel Xeon).", "r²SCAN relaxation of the stack in our DFT code, 10 runs (277 atoms): 436 to 780 s each on 16 vCPUs (AMD EPYC, Intel Xeon)."]}